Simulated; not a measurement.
{"formula": "PdCu3Au3", "space_group": "R-3", "property": "electric field gradients and quadrupole couplings", "method": {"name": "r²SCAN", "program": "our DFT code", "known_error": "These runs use's own PAW data, which differ from the ground state's."}, "notes": ["The gradients are for atoms at rest. Vzz is the tensor's principal value of largest size. A coupling is the size of eQVzz/h, for the isotope's tabulated quadrupole moment Q (Stone, IAEA, INDC(NDS)-0833, 2021).", "Spin–orbit coupling is left out, which can move the gradients at and beside Au. In our tests it moved some heavy elements' by next to nothing, and Bi's in Bi₂Se₃ by over half."], "caution": "Some of these results are doubtful; see the notes after them.", "values": {"sites": {"Pd": {"Vzz_1e21_V_per_m2": 0.81, "asymmetry": 0.0, "isotope": "105Pd", "quadrupole_coupling_size_MHz": 13.0, "highest_NQR_line_MHz": 3.9}, "Cu": {"Vzz_1e21_V_per_m2": 1.46, "asymmetry": 0.69, "isotope": "63Cu", "quadrupole_coupling_size_MHz": 7.76, "highest_NQR_line_MHz": 4.18}, "Au": {"Vzz_1e21_V_per_m2": 1.96, "asymmetry": 0.82, "Vzz_axis": "at 46° to its shortest bond (to Cu)", "isotope": "197Au", "quadrupole_coupling_size_MHz": 25.9, "highest_NQR_line_MHz": 14.3}}}, "structure": {"cell": {"a": 7.288, "c": 13.394}, "sites": [["Pd", "6c", 0, 0, 0.2401], ["Cu", "18f", 0.0481, 0.2294, 0.9187], ["Au", "18f", 0.0304, 0.243, 0.4148]], "relaxed_in": "r²SCAN", "starting_structure": "a calculated one from the Alexandria database"}, "ground_state": {"method": "r²SCAN", "program": "our DFT code", "energy_above_hull_meV_per_atom": 35, "magnetic_order": "none"}, "notes_on_the_results": {"notes": ["By Löwdin's projections in our DFT code, Au's d orbitals hold 9.76 electrons, and dxy + dx²−y² − (dxz + dyz)/2 − dz² is +0.01, with z along the axis of Vzz. These counts move charge from anions to cations, so they compare only between sites with like neighbours, and to about 0.03 electron. A positive imbalance makes Vzz more positive, but uneven p orbitals, which aren't counted, often outweigh it.", "The gradient at Pd is what is left of large parts that cancel. In our repeats of gradients over 0.3 × 10²¹ V/m² that passed our other checks, our DFT code's and VASP's sizes differed by over a quarter at 3 of 36 sites of Pd.", "The gradient at Au is less sure than the known error says. Those of linear gold(I) were 11 to 38% too small, and those of square-planar gold(III) up to 1.9 mm/s off, most of all where the measured one is near zero.", "At Pd and Cu, a coarser mesh of k-points may change the gradient by up to a quarter, or by 0.04 × 10²¹ V/m² where it is small.", "Where the asymmetry is near 1, Vzz's sign and axis say little."]}, "run_times": {"this_property": ["Our DFT code, r²SCAN single point with electric field gradients (14 atoms, 1,125 k-points): 39 s on 16 vCPUs (Intel Xeon).", "Our DFT code, r²SCAN single point with electric field gradients on a coarser k-mesh as a check (14 atoms, 484 k-points): 81 s on 4 vCPUs (Intel Xeon).", "Our DFT code, r²SCAN single point (14 atoms, 484 k-points): 42 s on 16 vCPUs (Intel Xeon).", "Together these used 27 vCPU-minutes."]}}